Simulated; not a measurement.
{"formula": "Cs2KYF6", "space_group": "Fm-3m", "property": "Seebeck coefficient against doping and temperature", "of": {"carriers": "holes"}, "method": {"name": "Boltzmann equation at a constant relaxation time, on r²SCAN's bands with spin–orbit coupling", "program": "The DFT code and BoltzTraP2 26.3.1", "known_error": "In our only tests with gaps over 1 eV in r²SCAN, on three oxides and TiCoSb, whose gaps reach 2.2 eV, it fell short of all 14 measured coefficients, typically by a third."}, "notes": ["BoltzTraP2 interpolated the bands from 36 k-points that symmetry leaves distinct, and misses further points near the edges by about 2 meV.", "Each mass is that of one parabolic band with as many holes and the same conductivity or Seebeck coefficient.", "While one sign of carrier conducts, the coefficient depends on how the relaxation time changes with energy, and not on its length. The second set of values has scattering in proportion to the density of states, which in doped crystals missed measurements by more, nearly always falling short, and sometimes had the wrong sign.", "Doping only moves the Fermi level in the static crystal's bands, which is crude at 10²¹ per cm³. Phonon drag and polarons are left out, and whether the crystal can be so doped or so heated isn't calculated.", "The remaining notes are on the crystal's structure and ground state.", "The gap of a halide in r²SCAN is typically 25 to 35% too narrow, by our tests."], "caution": "Some of these results are doubtful; see the notes after them.", "structure": {"cell": {"a": 9.436}, "sites": [["Cs", "8c", 0.25, 0.25, 0.25], ["K", "4a", 0, 0, 0], ["Y", "4b", 0.5, 0.5, 0.5], ["F", "24e", 0.2704, 0, 0]], "relaxed_in": "r²SCAN", "starting_structure": "a measured one from the Crystallography Open Database"}, "values": {"net_doping_per_cm3": [1e+18, 1e+19, 1e+20, 1e+21], "seebeck_coefficient_microvolt_per_K": {"300 K": [866, 667, 469, 271], "600 K": [921, 723, 525, 326], "900 K": [949, 750, 552, 354]}, "seebeck_coefficient_with_scattering_by_density_of_states_microvolt_per_K": {"300 K": [831, 633, 435, 240], "600 K": [917, 719, 520, 324], "900 K": [959, 761, 563, 365]}, "conductivity_over_relaxation_time_1e18_per_ohm_m_s": {"300 K": [0.0019, 0.019, 0.19, 1.8], "600 K": [0.0012, 0.012, 0.12, 1.2], "900 K": [0.00093, 0.0093, 0.093, 0.92]}, "fermi_level_below_the_valence_band_top_eV": {"300 K": [-0.21, -0.15, -0.09, -0.03], "600 K": [-0.47, -0.35, -0.23, -0.11], "900 K": [-0.74, -0.56, -0.38, -0.2]}, "conductivity_mass_in_electron_masses": {"300 K": [15, 15, 15, 15], "600 K": [23, 23, 23, 24], "900 K": [30, 30, 30, 31]}, "seebeck_mass_in_electron_masses": {"300 K": [18, 18, 18, 17], "600 K": [14, 14, 14, 14], "900 K": [11, 11, 11, 11]}, "highest_power_factor_over_relaxation_time_1e10_W_per_m_K2_s": {"300 K": 13, "600 K": 13, "900 K": 11}, "doping_at_that_power_factor_per_cm3": {"300 K": 1e+21, "600 K": 1e+21, "900 K": 1e+21}, "seebeck_coefficient_at_that_power_factor_microvolt_per_K": {"300 K": 271, "600 K": 326, "900 K": 354}, "gap_of_these_bands_eV": 7.55}, "ground_state": {"method": "r²SCAN", "program": "dft", "energy_above_hull_meV_per_atom": 0, "magnetic_order": "none"}, "notes_on_the_results": {"notes": ["The holes are so heavy that they may hop rather than move in bands, which the calculation assumes.", "The bands have a gap of 7.55 eV, against a gap of 7.56 eV without spin–orbit coupling.", "Within 0.3 eV of their top, the valence bands have maxima at Γ (one valley, shared by 2 bands), at Γ (one valley, 0.03 eV lower), at Γ (one valley, shared by 2 bands, 0.05 eV lower), at X (3 valleys, 0.11 eV lower) and further off at other points. Valleys with a barrier of under 15 meV between them count as one.", "The highest power factor is sought among the dopings of 10¹⁷ to 10²¹ per cm³ that give the coefficient the carriers' own sign, and leave the Fermi level within 0.5 eV of the gap. At 300, 600 and 900 K it is still rising at one of those limits."]}, "run_times": {"this_property": ["r²SCAN+SOC single point with band energies, 2 runs (10 atoms, 4×4×4 k-mesh): 6 s (bands at 16 k-points) and 20 s (bands at 38 k-points) on 16 vCPUs (AMD EPYC).", "r²SCAN+SOC single point with band energies (10 atoms, 4×4×4 k-mesh, bands at 10 k-points): 11 s on 4 vCPUs (AMD EPYC).", "BoltzTraP2, band interpolation and Boltzmann transport (10 atoms, 20 bands, 36 irreducible k-points): 9 s on 4 vCPUs (AMD EPYC).", "BoltzTraP2, band interpolation and search for valleys (10 atoms, 20 bands, 36 irreducible k-points): 4 s on 4 vCPUs (AMD EPYC).", "Together these used 8.5 vCPU-minutes."]}}